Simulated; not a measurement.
{"formula": "Cs2SnPoSe2", "space_group": "C2/m", "property": "orbital make-up of the electronic states", "method": {"name": "r²SCAN+rVV10, with Löwdin's projections of the states", "program": "our DFT code", "known_error": "In our tests on 61 crystals, our DFT code and VASP agreed within 0.05 eV on a centre and 1 point on a share nine times in ten, but another choice of orbitals often changes a share by 10 to 60% of itself, and typically moves a centre by 0.1 eV, or by 0.3 for an early metal's d and 0.7 for a metal's p."}, "notes": ["Our DFT code projects the states on free atoms' orbitals, made orthogonal by Löwdin's method, and our own script averages over energy, so counts and shares are approximate.", "A shell's centre is the mean energy of the middle 80% of its filled states, over all its element's atoms, and its marks are the means around their 10% and 90% points. Its count includes its share of the bonds, so a formally empty shell has one too.", "Energies are from the valence-band top, and states are counted down to −17 eV. A shell may have gaps between its marks, so its centre is a mean and needn't be a level. Weight in a distant band can pull a mark far out, and the centre too.", "The shares of the highest filled and the lowest empty state are means over any states that are degenerate with them. Those within 0.3 eV can differ, since a flatter band nearby can outweigh that state.", "The rest of the states lies in shells that aren't named, such as most elements' outer s, or in no orbital, as between the atoms. Most metals' empty p shells aren't projected on, so their neighbours' counts and shares take in part of that weight.", "The empty d shell of Cs isn't projected on, so the other atoms' shares take in part of that weight.", "These states are calculated without spin–orbit coupling, which would split Cs 5p, Po 6p, Se 4p and Sn 5p.", "The remaining notes are on the crystal's structure and ground state.", "Nearly all the compounds of Po from which the hull is built are copies of like elements' compounds, so a missing competing phase is likelier than usual.", "Without spin–orbit coupling, the gap in r²SCAN+rVV10 of a compound of Pb, Bi or Po can be far wider than the real one, as it is in PbTe and Bi₂Te₃.", "With spin–orbit coupling a gap in r²SCAN+rVV10 is usually too narrow, so it needn't be nearer the real one than the gap without."], "structure": {"cell": {"a": 14.533, "b": 7.658, "c": 10.772, "beta": 123.2}, "sites": [["Cs", "4i", 0.0811, 0, 0.3622], ["Cs", "4i", 0.2723, 0, 0.1396], ["Sn", "4i", 0.3844, 0, 0.8106], ["Po", "4i", 0.4096, 0, 0.5718], ["Se", "4g", 0, 0.2488, 0], ["Se", "4i", 0.1973, 0, 0.7631]], "relaxed_in": "r²SCAN+rVV10", "starting_structure": "a guess, made by putting other elements into another crystal's structure, with its cell estimated from like compounds, by learned potentials and a fit to DFT's volumes"}, "values": {"filled_shells": {"Cs 5p": {"electrons_per_atom": 6.0, "centre_eV": -8.28, "lower_mark_eV": -8.5, "upper_mark_eV": -8.2}, "Sn 5s": {"electrons_per_atom": 1.3, "centre_eV": -7.62, "lower_mark_eV": -13.0, "upper_mark_eV": -5.9}, "Sn 5p": {"electrons_per_atom": 2.1, "centre_eV": null, "lower_mark_eV": null, "upper_mark_eV": -1.9}, "Po 6p": {"electrons_per_atom": 4.7, "centre_eV": -0.94, "lower_mark_eV": -3.5, "upper_mark_eV": -0.3}, "Se 4p": {"electrons_per_atom": 4.8, "centre_eV": -1.82, "lower_mark_eV": -4.6, "upper_mark_eV": -0.7}}, "shares_within_0.3_eV_of_the_valence_band_top_percent": {"Po 6p": 78, "Se 4p": 15, "Sn 5p": 2, "the rest": 5}, "shares_within_0.3_eV_of_the_conduction_band_bottom_percent": {"Se 4p": 34, "Sn 5s": 30, "Po 6p": 21, "Sn 5p": 3, "the rest": 12}, "shares_of_the_highest_filled_state_percent": {"Po 6p": 91, "Se 4p": 6, "Sn 5p": 1, "the rest": 3}, "shares_of_the_lowest_empty_state_percent": {"Se 4p": 23, "Po 6p": 22, "Sn 5s": 20, "the rest": 34}}, "ground_state": {"method": "r²SCAN+rVV10", "program": "our DFT code", "energy_above_hull_meV_per_atom": 11, "magnetic_order": "none"}, "notes_on_the_results": {"notes": ["Part of Sn 5p lies far down, among the s bands, which pull its lower mark down to −12.3 eV, and can pull its centre too, which comes out at −4.51 eV, so neither is given as a value.", "The highest energy at which Cs 5p holds most of the states is −8.13 eV, and the next band begins 1.20 eV above that."]}, "run_times": {"this_property": ["Our DFT code, r²SCAN+rVV10 single point with density of states (12 atoms, 4×4×4 k-mesh, 9×9×9 k-mesh for the density of states): 1.7 min on 16 vCPUs (Intel Xeon)."]}}